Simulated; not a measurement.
{"formula": "TmFeO3", "space_group": "Pnma", "property": "the electronic and static permittivities, Born charges and optical vibrations at Γ", "method": {"name": "the dielectric response, starting from the crystal as relaxed in PBE+D3", "program": "our DFT code", "run_in": "PBE+D3", "as_run": ["Our DFT code calculated the response to a field and the vibrations at Γ by perturbation theory in PBE+D3, for the relaxed crystal, in its magnetic order."], "by_quantity": ["birefringence: PBE+D3, of the electrons alone, at long wavelengths; in size", "refractive index: PBE+D3, of the electrons alone, at long wavelengths"], "in_general": "Perturbation theory gives the electronic permittivity and, except in most magnets, the Born charges. Where it can't take the ground state's functional, another stands in. Harmonic vibrations give the ions' part. Against measurements, r²SCAN's electronic permittivity was typically 5% off (HSE06's 2%), at worst 31% high or 66% low, and the top frequency 3%. Across 120 crystals, r²SCAN's static permittivity was typically 4% off below 20, and 21% above. Our DFT code gives the electrons' response and force constants. A repeat uses VASP. Our own scripts take slopes where runs give only forces or Berry phases, impose symmetry and sum rules, find the modes, and apply Gonze and Lee's formulas.", "caveats": ["In our tests r²SCAN's ε∞ was 7% above measurement in GaAs, but 29% in Cu₂O, whose band edge has d states.", "Our PAW files hold the 4f electrons of Tm in the core, as those of a trivalent ion, so its 4f moments and levels are left out unless a method treats that shell by name."]}, "notes": ["Our DFT code calculated the response to a field and the vibrations at Γ by perturbation theory in PBE+D3, for the relaxed crystal, in its magnetic order."], "caution": "Some of these results are doubtful; see the notes after them.", "structure": {"cell": {"a": 5.592, "b": 7.539, "c": 5.183}, "sites": [["Tm", "4c", 0.0763, 0.25, 0.477], ["Fe", "4a", 0, 0, 0], ["O", "4c", 0.4549, 0.25, 0.6223], ["O", "8d", 0.1914, 0.5616, 0.689]], "relaxed_in": "PBE+D3", "starting_structure": "a measured one from the Crystallography Open Database"}, "values": {"electronic_permittivity": 12.93, "static_permittivity": 50.8, "refractive_index": 3.596, "birefringence": 0.273, "lowest_optical_vibration_at_Γ_in_cm⁻¹": 60, "highest_vibration_at_Γ_without_the_longitudinal_shift_in_cm⁻¹": 559, "highest_vibration_at_Γ_with_the_longitudinal_shift_in_cm⁻¹": 566}, "notes_on_the_results": {"notes": ["Electronic permittivity ε∞, with the ions held: 13.89 along a, 12.98 along b and 11.93 along c, with a mean of 12.93. Well below the gap and above the vibrations, the mean gives a refractive index of 3.596, and the birefringence is 0.273. In PBE+D3, whose gaps are usually too narrow, the least direct gap is only 0.50 eV, so the index and the figures that follow from it may be too large. In our tests r²SCAN's ε∞ was 7% above measurement in GaAs, but 29% in Cu₂O, whose band edge has d states.", "Born charges in e, as means over directions: Tm +3.83 (principal values +3.55, +3.66 and +4.27), Fe +5.15, O1 −2.99 (principal values −3.87, −2.97 and −2.14), O2 −2.99 (principal values −4.05, −2.57 and −2.35).", "Static permittivity, with the ions free and the cell held: 51.0 along a, 58.6 along b and 42.8 along c, with a mean of 50.8. Of the 37.9 that the ions add to the mean, 7.66 comes from the vibration at 132 cm⁻¹ (kinetic energy 66% O and 25% Tm), 5.76 from that at 215 cm⁻¹ (66% O, 23% Fe and 11% Tm) and 5.39 from that at 206 cm⁻¹ (63% Fe and 33% O). The lowest vibration that adds 0.1 or more is at 96 cm⁻¹ (76% Tm and 22% Fe), and adds 0.23. The polar vibrations' mean frequency, weighted by what each adds and taken over inverse squares, is 187 cm⁻¹.", "Optical vibrations at Γ, without the longitudinal shift, run from 60 to 559 cm⁻¹, and number 57. The lowest one's kinetic energy is 75% Tm and 16% O, and the highest one's 100% O. With the field that a long polar wave brings, the highest frequency in any direction is 566 cm⁻¹, and that vibration's kinetic energy is 90% O."], "on_the_method": {"caveats": ["In PBE+D3, whose gaps are usually too narrow, the least direct gap is only 0.50 eV, so the index and the figures that follow from it may be too large."]}}, "run_times": {"this_calculation": ["Our DFT code, PBE+D3 DFPT Γ-point phonons, permittivity and Born charges with their ground state (20 atoms, 200 k-points, 1,152-point k-mesh for the field's response in a reduced basis, spin-polarised): 22 min on 32 vCPUs (Intel Xeon)."]}}